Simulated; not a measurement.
{"formula": "LaNb7O12", "space_group": "P2_1/c", "property": "relaxed structure and formation energy", "method": {"name": "r²SCAN", "program": "dft", "known_error": "On oxides and halides in our tests, it missed measured formation enthalpies by 0.07 eV per atom and volumes by 1% on average. Its competing phases and elements may have used any of our builds. Put on one zero, their energies agreed within 0.13 meV per atom in nine of ten, but about one magnetic run in fifty ended in another state."}, "notes": ["A learned potential took the relaxation's first steps, and DFT finished it. No distortion of lower symmetry was looked for, except any that an order of spins or orbitals brings, so the crystal may be unstable against one.", "The hull is built from a list of measured and predicted phases of these elements, in the same method. Most of those were relaxed by a learned potential and then loosely by DFT, which in a few left the potential's cell as it was.", "In our tests the cohesive energies of 22 transition metals missed by 0.4 eV per atom on average, and a compound carries its elements' errors in proportion.", "A label such as Nb1 counts that element's sites, in the structure's order.", "The formation energy is relative to double hcp La, bcc Nb and O₂ molecules.", "Our list of phases has no other structure of this formula, so none was compared."], "caution": "Some of these results are doubtful; see the notes after them.", "values": {"formation_energy_eV_per_atom": -2.796, "energy_above_hull_meV_per_atom": 0, "cohesive_energy_eV_per_atom": 6.95, "band_gap_eV": 0.61, "gap_is_direct": true, "least_direct_gap_eV": 0.61, "density_g_per_cm3": 6.53, "volume_Å3_per_atom": 12.47, "magnetic_order": "none", "dimensions_of_bonding": 3, "is_polar": false, "nearest_neighbours_Å": {"Nb–O": 1.95, "La–O": 2.41}, "neighbours": {"La": "10 O at 2.41 to 3.39 Å [2 more O at 3.51 to 3.58 Å]", "Nb1": "6 O at 1.95 to 2.09 Å [NbO₆ octahedron, angles 80 to 97°]", "Nb2, Nb3, Nb4, Nb5, Nb6 and Nb7": "5 O at 2.03 to 2.25 Å and 4 Nb at 2.75 to 2.89 Å [NbO₅ square pyramid]", "O1": "2 Nb at 1.96 Å (180° apart)", "O2": "4 Nb (2 at 2.11 and 2 at 2.15 Å)", "O3": "3 Nb (1 at 1.95, 1 at 2.16 and 1 at 2.17 Å)", "O4": "3 Nb (1 at 2.00, 1 at 2.08 and 1 at 2.12 Å) and 1 La at 3.39 Å", "O5": "3 Nb (1 at 1.98, 1 at 2.06 and 1 at 2.13 Å)", "O6, O7, O8 and O10": "3 Nb at 2.03 to 2.21 Å and 1 La at 2.63 to 2.89 Å", "O9": "3 Nb (1 at 2.05, 1 at 2.06 and 1 at 2.24 Å) and 1 La at 2.76 Å", "O11": "3 Nb (1 at 2.10, 1 at 2.11 and 1 at 2.25 Å) and 1 La at 2.41 Å", "O12": "2 Nb at 2.08 and 2.10 Å (84° apart) and 2 La at 2.49 and 2.51 Å", "O13": "4 Nb at 2.10 to 2.20 Å and 1 La at 3.13 Å"}, "shortest_distances_of_other_pairs_Å": {"La–Nb": 3.45}, "lowest_mixture_of_other_formulas": [{"formula": "Nb2O3", "space_group": "R-3", "share_of_atoms": 0.5, "formation_energy_eV_per_atom": -2.586, "structure_is_by_analogy": true}, {"formula": "LaNb3O6", "space_group": "P-62m", "share_of_atoms": 0.5, "formation_energy_eV_per_atom": -2.992, "structure_is_from": "our own calculations"}], "energy_above_that_mixture_meV_per_atom": -7}, "structure": {"cell": {"a": 10.797, "b": 9.226, "c": 10.341, "beta": 104.35}, "sites": [["La", "4e", 0.3335, 0.017, 0.0508], ["Nb", "4e", -0.0001, 0.1146, 0.8398], ["Nb", "4e", 0.1489, 0.6273, 0.9613], ["Nb", "4e", 0.1553, 0.1254, 0.6176], ["Nb", "4e", 0.2799, 0.1159, 0.4075], ["Nb", "4e", 0.2824, 0.6235, 0.2324], ["Nb", "4e", 0.4118, 0.6343, 0.0319], ["Nb", "4e", 0.419, 0.1192, 0.6846], ["O", "2a", 0, 0, 0], ["O", "2c", 0, 0, 0.5], ["O", "4e", 0.0043, 0.2323, 0.6839], ["O", "4e", 0.1363, 0.741, 0.621], ["O", "4e", 0.1388, 0.5056, 0.7839], ["O", "4e", 0.1508, 0.0089, 0.7937], ["O", "4e", 0.1508, 0.236, 0.9541], ["O", "4e", 0.2809, 0.7291, 0.4208], ["O", "4e", 0.2912, 0.2313, 0.2206], ["O", "4e", 0.4139, 0.7304, 0.6873], ["O", "4e", 0.4238, 0.2491, 0.0186], ["O", "4e", 0.4292, 0.502, 0.3562], ["O", "4e", 0.4309, 0.5007, 0.8621]], "relaxed_in": "r²SCAN", "before_relaxation": {"source": "a calculated one from the Materials Project", "space_group": "P2_1/c", "cell": {"a": 10.89, "b": 9.263, "c": 10.428, "beta": 104.41}, "sites": [["La", "4e", 0.335, 0.0166, 0.0496], ["Nb", "4e", 0.0003, 0.1141, 0.8396], ["Nb", "4e", 0.1492, 0.6277, 0.9615], ["Nb", "4e", 0.1556, 0.1261, 0.6175], ["Nb", "4e", 0.28, 0.1163, 0.4078], ["Nb", "4e", 0.2828, 0.6237, 0.232], ["Nb", "4e", 0.4117, 0.6344, 0.0318], ["Nb", "4e", 0.4191, 0.1195, 0.6847], ["O", "2a", 0, 0, 0], ["O", "2c", 0, 0, 0.5], ["O", "4e", 0.0044, 0.234, 0.6834], ["O", "4e", 0.1367, 0.7405, 0.6214], ["O", "4e", 0.1383, 0.5047, 0.7846], ["O", "4e", 0.1515, 0.0089, 0.7936], ["O", "4e", 0.1519, 0.2344, 0.9546], ["O", "4e", 0.2809, 0.7273, 0.4212], ["O", "4e", 0.2917, 0.2297, 0.2202], ["O", "4e", 0.4133, 0.7286, 0.6867], ["O", "4e", 0.4239, 0.2475, 0.0188], ["O", "4e", 0.43, 0.502, 0.3571], ["O", "4e", 0.4308, 0.5007, 0.8619]]}}, "notes_on_the_results": {"notes": ["With a gap as narrow as this crystal's, r²SCAN can put the wrong valley lowest, as it does in Ge.", "Through its 10 O, La shares faces with 2 Nb, edges with 1 La and 8 Nb, and corners with 7 Nb. Through its 5 to 6 O, each Nb shares a face with 0 to 1 La, edges with 1 to 2 La and 0 to 3 Nb, and corners with 0 to 3 La and 6 to 9 Nb (Nb–O–Nb 82 to 180°).", "The relaxed crystal is itself among the listed phases, one from the Materials Project, and the Materials Project or the COD lists a sample in its space group.", "No lower state came from starting with parallel or opposed spins.", "The band gap is direct, at Γ.", "At its size, the gap in r²SCAN is typically 20 to 40% too narrow, by our tests, and can be under half the real one."]}, "run_times": {"relaxation_and_ground_state": ["The learned potential PET-MAD, first guess at the structure, which DFT may not use (80 atoms): 15 s on 4 vCPUs (Intel Xeon).", "r²SCAN single point (80 atoms, 12 k-points, spin-polarised): 4 s on one H100 GPU.", "r²SCAN single point, 2 runs (80 atoms): 50 s (48 k-points) and 62 s (18 k-points, spin-polarised, light settings) on 16 vCPUs (AMD EPYC).", "r²SCAN single point, 2 runs (80 atoms): 62 s (18 k-points, light settings) and 1.7 min (36 k-points) on 4 vCPUs (Intel Xeon 6975P-C).", "r²SCAN relaxation (80 atoms, 24 k-points, 8 steps): 63 s on 16 vCPUs (AMD EPYC).", "r²SCAN single point with band energies (80 atoms, 24 k-points, bands at 73 k-points): 76 s on 16 vCPUs (AMD EPYC).", "r²SCAN single point with band energies (80 atoms, 24 k-points, bands at 5 k-points): 1.8 min on 4 vCPUs (Intel Xeon 6975P-C).", "Together these used 86 vCPU-minutes and 4 s of an H100."]}}